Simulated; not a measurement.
{"formula": "Zr2Mo3Co", "space_group": "P6_3/mmc", "property": "magnetic ground state among collinear orders", "method": {"name": "r²SCAN", "program": "dft", "known_error": "On metals of V to Ni other than oxides and halides in our tests, it told rightly whether a magnet has a net moment or is an antiferromagnet in 82 of 96, made strong magnets' net moments 14% too large on average, and gave moments to 13 of 22 that have no magnetic order. Its competing phases and elements may have used any of our builds. Put on one zero, their energies agreed within 0.13 meV per atom in nine of ten, but about one magnetic run in fifty ended in another state."}, "notes": ["The moments are spins alone, and a site's is that within a sphere whose radius is about 0.4 of its atom's shortest bond.", "r²SCAN puts the magnetic metals Cr, Fe and Co too low in energy beside many of their compounds, so one that has been made can seem unstable, most of all where that element is among its competing phases.", "Plain r²SCAN's moments in the antiferromagnetic metals that we tested were about right where the measured ones are large, but 1 to 2 μB too high where those are about 2 μB or less. Plain r²SCAN also gives moments, small or large, to many metals that have no magnetic order."], "caution": "Some of these results are doubtful; see the notes after them.", "values": {"magnetic_order": "antiferromagnetic", "kind_of_order_is_decided_in_this_method": true, "net_moment_μB_per_formula_unit": 0.0, "site_moments_μB": {"Zr": [0.05, -0.05], "Mo": [0.14, -0.14, 0.09, -0.09], "Co": [1.55, -1.55]}, "list_of_orders": [{"order": "the ground state's order (spins opposed in none of the Co–Co pairs at 4.39 Å and 2/3 at 5.21 Å)", "energy_meV_per_magnetic_atom": -39}, {"order": "spins opposed in half of the Co–Co pairs at 4.39 Å and 2/3 at 5.21 Å", "energy_meV_per_magnetic_atom": -10.0}, {"order": "parallel spins", "energy_meV_per_magnetic_atom": 0}, {"order": "spins opposed in all of the Co–Co pairs at 4.39 Å and 2/3 at 5.21 Å", "energy_meV_per_magnetic_atom": 14.9}]}, "structure": {"cell": {"a": 5.201, "c": 8.808}, "sites": [["Zr", "4f", "1/3", "2/3", 0.061], ["Mo", "6h", 0.832, 0.664, 0.25], ["Co", "2a", 0, 0, 0]], "relaxed_in": "r²SCAN", "starting_structure": "a calculated one from the Materials Project"}, "ground_state": {"method": "r²SCAN", "program": "dft", "energy_above_hull_meV_per_atom": 76}, "notes_on_the_results": {"notes": ["By their coarse meshes of k-points, the list's energies can be several meV off.", "Learned potentials relaxed some other structures of this formula and put them higher, and DFT didn't calculate them, so one may still be lower.", "Spins are parallel out to 4.40 Å, and opposed in 2/3 of the Co–Co pairs at 5.20 Å and in 2/3 at 6.82 Å. The spins form alternating (100) layers, 4.5 Å apart.", "This is the lowest state found from seven collinear starts. The list's distances and energies, per Co, are from rougher runs with fewer k-points, on the structure relaxed from parallel spins. With the two compared states relaxed and with the full k-points, this state lies 42 meV per Co below parallel spins. The list leaves out further states, from +25 up.", "By our own fit to the orders' energies, the couplings compete. So a non-collinear order, which this search leaves out, is likely to be lower.", "In its magnetic order, a distortion strains the crystal by up to 0.4%, which is averaged out in the structure that is given."]}}